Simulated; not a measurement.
{"formula": "Ca3Y9Al18CrSiO48", "space_group": "P1", "property": "effective masses", "method": {"name": "r²SCAN+U without spin–orbit coupling or phonons, as the bare bands' conductivity masses, averaged over each edge's carriers at 300 K", "program": "The DFT code and BoltzTraP2 26.3.1"}, "notes": ["A carrier's mass is the harmonic mean over directions.", "The distance to the next band is the least at one k-point, among the states within 0.1 eV of the edge.", "A density-of-states mass is that of one band with both spins which would hold as many carriers.", "The moments are held in their order, which a real crystal may have lost at 300 K. Another order, even of nearly the same energy, can halve or double a heavy mass.", "Values are capped at 50 mₑ. A heavier mass is only rough, and the interpolation's noise can make it far too light.", "These masses can depend strongly on the U, and with the same U two codes differed by a quarter in one of our tests. Real carriers in such a crystal may hop as small polarons, which are left out.", "Coordinates of k are in the reciprocal axes of the conventional cell.", "The remaining notes are on the crystal's structure and ground state.", "r²SCAN+U can choose the wrong magnetic order, or give one to a crystal that really has none."], "caution": "Some of these results are doubtful; see the notes after them.", "structure": {"cell": {"a": 10.389, "b": 10.393, "c": 10.396, "alpha": 109.34, "beta": 109.31, "gamma": 109.54}, "sites": [["Ca", "1a", -0.0001, 0, 0.0001], ["Ca", "1a", 0.1276, 0.7471, 0.1309], ["Ca", "1a", 0.5097, 0.3811, 0.6355], ["Y", "1a", 0.0086, 0.3777, 0.1295], ["Y", "1a", 0.1356, 0.2565, 0.6346], ["Y", "1a", 0.2506, 0.8727, 0.8775], ["Y", "1a", 0.256, 0.7535, 0.5049], ["Y", "1a", 0.5066, 0.5015, 0.0057], ["Y", "1a", 0.6301, 0.0046, 0.8789], ["Y", "1a", 0.6364, 0.5094, 0.3852], ["Y", "1a", 0.7571, 0.8831, 0.3868], ["Y", "1a", 0.7628, 0.2593, 0.5153], ["Al", "1a", 0.0057, 0.8775, 0.6312], ["Al", "1a", 0.0076, 0.5038, 0.5074], ["Al", "1a", 0.131, 0.0011, 0.3877], ["Al", "1a", 0.1334, 0.5067, 0.8849], ["Al", "1a", 0.2533, 0.3784, 0.3856], ["Al", "1a", 0.2556, 0.2567, 0.0093], ["Al", "1a", 0.3813, 0.6286, 0.2566], ["Al", "1a", 0.3813, 0.6307, 0.7568], ["Al", "1a", 0.3824, 0.131, 0.7584], ["Al", "1a", 0.5082, 0.0004, 0.5074], ["Al", "1a", 0.5112, 0.8803, 0.132], ["Al", "1a", 0.6317, 0.7542, 0.6323], ["Al", "1a", 0.6322, 0.2546, 0.1301], ["Al", "1a", 0.7552, 0.3794, 0.8817], ["Al", "1a", 0.8791, 0.6268, 0.7559], ["Al", "1a", 0.8832, 0.1298, 0.2605], ["Al", "1a", 0.8839, 0.1299, 0.7604], ["Al", "1a", 0.8861, 0.6273, 0.2563], ["Cr", "1a", 0.3763, 0.127, 0.2573], ["Si", "1a", 0.7569, 0.7555, 0.0076], ["O", "1a", 0.0012, 0.5465, 0.356], ["O", "1a", 0.0597, 0.2274, 0.242], ["O", "1a", 0.0621, 0.2118, 0.9578], ["O", "1a", 0.0808, 0.6496, 0.8737], ["O", "1a", 0.0813, 0.8078, 0.341], ["O", "1a", 0.185, 0.5438, 0.0777], ["O", "1a", 0.1938, 0.0202, 0.2487], ["O", "1a", 0.2018, 0.6489, 0.6585], ["O", "1a", 0.2022, 0.9289, 0.6774], ["O", "1a", 0.2652, 0.529, 0.3395], ["O", "1a", 0.2698, 0.1117, 0.0627], ["O", "1a", 0.2809, 0.1448, 0.5793], ["O", "1a", 0.2868, 0.5131, 0.8405], ["O", "1a", 0.2998, 0.2479, 0.8579], ["O", "1a", 0.3026, 0.4325, 0.5813], ["O", "1a", 0.367, 0.8078, 0.3586], ["O", "1a", 0.3697, 0.9396, 0.1423], ["O", "1a", 0.395, 0.321, 0.3662], ["O", "1a", 0.4051, 0.4495, 0.1611], ["O", "1a", 0.4603, 0.8293, 0.9362], ["O", "1a", 0.464, 0.0124, 0.6592], ["O", "1a", 0.479, 0.1102, 0.9376], ["O", "1a", 0.4797, 0.7477, 0.6764], ["O", "1a", 0.4971, 0.1412, 0.4471], ["O", "1a", 0.503, 0.7288, 0.176], ["O", "1a", 0.5617, 0.3312, 0.844], ["O", "1a", 0.5732, 0.6268, 0.8693], ["O", "1a", 0.5787, 0.2475, 0.2763], ["O", "1a", 0.5825, 0.7111, 0.4368], ["O", "1a", 0.6845, 0.4516, 0.1784], ["O", "1a", 0.6835, 0.6104, 0.6365], ["O", "1a", 0.7031, 0.0332, 0.2797], ["O", "1a", 0.7043, 0.0506, 0.559], ["O", "1a", 0.7671, 0.4271, 0.7365], ["O", "1a", 0.7678, 0.7137, 0.15], ["O", "1a", 0.7783, 0.95, 0.7739], ["O", "1a", 0.7806, 0.205, 0.1376], ["O", "1a", 0.7928, 0.9365, 0.0596], ["O", "1a", 0.7997, 0.2271, 0.8748], ["O", "1a", 0.8606, 0.5099, 0.5543], ["O", "1a", 0.8614, 0.7289, 0.4328], ["O", "1a", 0.884, 0.7396, 0.9539], ["O", "1a", 0.8981, 0.5247, 0.078], ["O", "1a", 0.9629, 0.0301, 0.6398], ["O", "1a", 0.9634, 0.3089, 0.4592], ["O", "1a", 0.9802, 0.0468, 0.3764], ["O", "1a", 0.9834, 0.3099, 0.739], ["O", "1a", 0.9976, 0.8237, 0.7733]], "relaxed_in": "r²SCAN+U (U = 1 eV on Cr)", "starting_structure": "a calculated one from the Materials Project"}, "values": {"electron_mass_mₑ": "over 50", "electron_masses_by_direction_mₑ": {"at 9° from c": "over 50", "at 15° from the normal to the bc plane": "over 50", "at 18° from the normal to the ac plane": "over 50"}, "electron_density_of_states_mass_mₑ": 14, "effective_density_of_conduction_states_at_300_K_per_cm3": 1.3e+21, "conduction_bottom_at": "zone-boundary point k = (0, 0.5, 0)", "distance_to_the_next_conduction_band_of_its_spin_eV": 0.0, "distance_to_the_conduction_bottom_of_the_other_spin_eV": 1.14, "hole_mass_mₑ": 15, "hole_masses_by_direction_mₑ": {"at 15° from [11−1]": 11, "at 20° from [1−10]": 15, "at 21° from the normal to the ab plane": 22}, "hole_density_of_states_mass_mₑ": 6.0, "effective_density_of_valence_states_at_300_K_per_cm3": 3.7e+20, "valence_top_at": "Γ", "distance_to_the_next_valence_band_of_its_spin_eV": 0.01, "distance_to_the_valence_top_of_the_other_spin_eV": 0.01}, "ground_state": {"method": "r²SCAN+U", "program": "dft", "energy_above_hull_meV_per_atom": 21, "magnetic_order": "ferromagnetic", "kind_of_order_is_decided_in_this_method": false}, "notes_on_the_results": {"notes": ["The conduction band comes within 0.02 eV of its bottom at Γ too.", "Electrons, whose edge lies at the zone-boundary point k = (0, 0.5, 0): 140 mₑ at 9° from c, 180 at 15° from the normal to the bc plane and 280 at 18° from the normal to the ac plane, with a harmonic mean of 180. Their band comes within 0.02 eV of that edge at Γ, where the gap counts as direct. Their density-of-states mass, that of one band with both spins which would hold as many carriers as all their valleys do, is 13.9 mₑ. At the edge's own wavevector, the next band of its spin lies 0.03 eV higher. Among the states within 0.1 eV of the edge, that vertical distance falls to zero. The other spin's edge lies about 1.14 eV higher.", "The gap of these bands, 0.83 eV, is well under HSE06's, 1.86, but HSE06 can overstate the gaps of such compounds, so either may be the nearer.", "The remaining notes are on the crystal's structure and ground state.", "The magnetic order is undecided, since the lowest states are too close to rank with confidence. The spins lie 10.4 Å or more apart and hardly couple, so they would be paramagnetic at all but the lowest temperatures.", "In our tests on oxides of tetravalent or pentavalent Cr, so narrow a gap in r²SCAN with a U was typically a quarter of HSE06's. So it may be several times too narrow, though the only one that we could set against measurement was too wide."], "on_the_method": {"known_error": "We have no test on magnets or on bands as narrow as its electrons' and holes', whose masses depend strongly on the functional and the U, and whose real carriers often hop as small polarons."}}, "run_times": {"this_property": ["r²SCAN+U single point with band energies, 8 runs (80 atoms, 48 k-points, spin-polarised): from 2.4 min (bands at 34 k-points) to 22 min (bands at 160 k-points) on 16 vCPUs, summing to 1.7 h.", "BoltzTraP2, band interpolation and Boltzmann transport (80 atoms, 36 bands, 276 irreducible k-points): 7 s on 4 vCPUs (Intel Xeon).", "Together these used 27 vCPU-hours."]}}